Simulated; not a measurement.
{"formula": "Pd6AuIn", "space_group": "P-6m2", "property": "optical response and colour of a metal", "method": {"name": "r²SCAN", "program": "dft", "known_error": "In our tests on 21 metals, its reflectance near 633 nm missed the measured one by 4 percentage points in the median, but by 19 to 28 in copper, TiN and AuAl₂, and in an earlier test by 38 in VN."}, "notes": ["The spectrum is that of independent particles, without local fields or spin–orbit coupling. The free electrons' damping isn't calculated, but taken as 0.1 eV. The transitions between bands are smeared by 0.1 eV, and their lifetimes, which would smooth peaks and dips, are left out.", "A reflectance is a flat surface's at normal incidence, and the colour is that of its mirror reflection in daylight. They and ε are means over polarisations. The film is free-standing and has that mean ε, and the sunlight is AM1.5G. The sphere is far smaller than the wavelength, and a value for a range is a mean over photon energy.", "The lowest plasmon is taken as the first energy at which ε₁ rises through zero with an ε₂ under 2, or under 5 if that zero is sharp."], "caution": "The crystal's structure or ground state is in some doubt; see the notes after the results.", "values": {"unscreened_plasma_energy_of_free_electrons_eV": 4.59, "least_unscreened_plasma_energy_over_polarisations_eV": 3.97, "polarisation_of_plasmon_and_onset": "across c", "lowest_plasmon_eV": null, "interband_onset_eV": null, "reflectance_percent": {"450 nm": 51, "550 nm": 57, "633 nm": 63, "650 nm": 63}, "permittivity_at_633_nm": {"ε1": -8.4, "ε2": 17}, "interband_ε2": {"0.5 eV": 71, "0.75 eV": 56, "1 eV": 41, "1.25 eV": 28, "1.5 eV": 22, "2 eV": 16, "3 eV": 11, "5 eV": 5.5}, "plasmonic_quality_−ε1/ε2_at_633_nm": 0.5, "colour_CIELAB": {"L*": 81, "a*": 1, "b*": 6, "C*": 6}, "sunlight_absorbed_by_an_opaque_piece_percent": 35, "daylight_through_a_10_nm_film_percent": 28, "width_of_hyperbolic_range_eV": 0.0, "absorption_of_a_small_sphere_in_water_um2_per_um3": {"400 to 700 nm": 19, "700 to 1350 nm": 4.7}, "mean_interband_ε2_from_800_to_2500_nm": 42}, "structure": {"cell": {"a": 5.609, "c": 4.632}, "sites": [["Pd", "3j", 0.5013, 0.4987, 0], ["Pd", "3k", 0.833, 0.167, 0.5], ["Au", "1a", 0, 0, 0], ["In", "1d", "1/3", "2/3", 0.5]], "relaxed_in": "r²SCAN", "starting_structure": "a calculated one from the Alexandria database"}, "ground_state": {"method": "r²SCAN", "program": "dft", "energy_above_hull_meV_per_atom": 24, "magnetic_order": "none"}, "notes_on_the_results": {"notes": ["The free electrons' plasma energy is 4.59 eV (4.9 across c and 4.0 along c). The plasmon is given for light polarised across c, where the crystal conducts best. That polarisation's ε₁ first rises through zero at 6.90 eV, but with an ε₂ of 3.2 that is too damped to count as a plasmon. With such a loss a zero counts only if its width is under a fifth of its energy, and this one's width is more than that energy. That polarisation has no plasmon up to 24 eV.", "For light polarised across c, the ε₂ of the transitions between bands is already over 1 at 0.3 eV, the lowest energy that is looked at, so no onset is given.", "The absorption of a small sphere of it in water has no strong, clear peak between 0.5 and 5 eV, but rises to 91 μm² per μm³ by 5 eV. The sphere's plasmon needs ε₁ near −3.5 and a small ε₂.", "From 6.40 eV to 6.89 eV, ε₁ is negative for one polarisation and positive for another. But to count as hyperbolic it has to be larger in size than ε₂ in both, and no such range is 0.05 eV wide. Within that stretch it comes nearest at 6.58 eV, where ε is −0.30 + 3.3i across c and 0.28 + 3.2i along c.", "The remaining notes are on the crystal's structure and ground state.", "Another structure of this formula, one built by analogy with a form of Pd₆AuCd, in space group C2/m, lies 24 meV per atom below the crystal."]}, "run_times": {"this_property": ["r²SCAN single point with independent-particle optics (8 atoms, 640 k-points, 141 bands, k·p interpolation between the k-points): 2.1 min on 4 vCPUs (AMD EPYC)."]}}